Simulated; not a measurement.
{"material": "amorphous SiO₂/largely crystalline HfO₂ with an oxide layer of 75% W and 25% Pb", "family": "dipole layers between amorphous silica and largely crystalline hafnia", "design": {"dopant": "Pb", "codopant": "W", "share": 75}, "added_cations_1e14_per_cm2": {"Pb": 1.81, "W": 5.44}, "method": "Learned potentials made this structure. NEP89 quenched the two films, and PET-MAD relaxed them, and then, with every mass set to 25 u, melted the middle of the stack at 5000 K, held it at 3200 K for 4.5 ps, cooled it to 1400 K in 9 ps and then to 100 K, and relaxed it. r²SCAN at 500 eV (PAW, Γ point, dipole correction) then relaxed it for up to 12 steps, towards 0.12 eV/Å. Atoms tagged 0 stayed where the potentials put them, and those tagged 2 moved as one body. The undoped stacks' and crystalline oxides' values were calculated beforehand in the DFT code, with the same PAW files. A threshold shift is the vacuum step of a blank, which is the same stack with a layer of HfO₂, less this stack's.", "check_against_measurements": "This method missed its check: for six elements, differences between mean shifts were 0.32 V off, where 0.25 was allowed and predicting no change gives 0.44. That supports a large change's direction, and not its size. The other quantities are unchecked. No measured shift was compared for Pb. No measured shift was compared for W.", "limits": "There is no silicon channel, gate metal or fixed charge, and the layer was put at the interface by hand. The potentials have no explicit long-range electrostatics. PET-MAD's energies favour large dipoles more than r²SCAN's do, so it probably exaggerates differences between layers. The slab's free faces can set its gap. The melt's height is fixed by an assumed volume for each oxide, which the added thickness mostly repeats.", "note": "This is one small glass. Its step scatters from glass to glass by 0.6 to 1.2 V, depending on the layer, so only the mean of many is a prediction. A state's shares are as the DFT code divides it among the atoms, and another division would give other shares.", "zero_of_the_shifts": "The blank only adds HfO₂ to HfO₂, which should shift nothing, yet its vacuum step lies 0.26 ± 0.05 V from that of the stack with no layer, for an unknown cause. So the zero of these shifts is unsure by about that much, and those from the blank were mostly more negative than the measured ones.", "threshold_shift_of_all_cells_V": {"mean": -0.523, "standard_error": 0.065, "cells": 128, "mean_from_the_stack_with_no_layer": -0.258}, "r2SCAN": {"vacuum_step_hafnia_less_silica_eV": -0.519, "slab_gap_eV": 2.508, "highest_filled_state_shares": {"Si": 0.0, "O": 0.94, "Hf": 0.06, "W": 0.0, "Pb": 0.0}, "lowest_empty_state_shares": {"Si": 0.0, "O": 0.36, "Hf": 0.03, "W": 0.6, "Pb": 0.01}, "threshold_shift_V": -1.276, "largest_force_left_eV_per_angstrom": 0.097, "dopants": {"Pb": {"effective_coordination_number": 4.44, "oxygen_bond_angstrom": 2.486, "share_of_its_oxygens_on_Si": 0.36, "share_of_its_oxygens_on_Hf": 0.27}, "W": {"effective_coordination_number": 4.26, "oxygen_bond_angstrom": 1.816, "share_of_its_oxygens_on_Si": 0.04, "share_of_its_oxygens_on_Hf": 0.48}}, "Si_O_Si_bridges": 47, "oxygens_on_one_Si": 2, "O_O_bonds": 0}, "structure_from_the_learned_potentials": {"cell_angstrom": [10.5, 10.5, 30.0], "elements": "Si O O Si O O Si O O O O O O O O O O O Si Si O Si O O O O Si Si O O Si O O Si Si O Si O Si Si O O O O Si Si O O O O O O O Si Si O O O Si Si Si O O Si O O O Si O O O Si O O O O Hf O O O O Hf O O O O Hf O O O O O O Hf O Hf O O Hf O O O O Hf Hf Hf Hf Hf O Hf Hf Hf Hf O Hf Hf Hf O Hf O O O O Hf O Hf O O O O O O O O O O Hf O O Hf O Hf O O O W W O O O W O O O O O O O O O W O O W O Pb O O W O O Pb", "tags": "0010011010001101100100001001101110110010011110000110110111001001011101011112112111121122221212222122122211212111212211221112211122121222112221121111111111111111111111111111", "positions_angstrom": [[9.808, 4.388, 5.833], [6.827, 3.411, 7.627], [9.444, 6.619, 11.984], [0.954, 9.727, 6.281], [6.502, 7.398, 5.285], [5.005, 6.677, 9.615], [3.02, 4.543, 9.046], [2.878, 5.903, 8.189], [8.581, 7.607, 9.618], [0.759, 0.532, 5.295], [5.803, 4.938, 5.837], [9.678, 7.114, 7.288], [5.535, 5.688, 12.028], [4.312, 1.517, 11.263], [9.866, 4.404, 7.448], [3.263, 8.454, 9.085], [7.067, 0.793, 11.331], [4.779, 7.23, 7.122], [6.358, 0.833, 6.269], [8.576, 0.255, 10.995], [8.28, 4.0, 5.439], [10.03, 7.358, 5.725], [0.396, 3.266, 5.34], [7.738, 0.859, 7.167], [6.181, 3.966, 10.185], [0.888, 8.255, 5.599], [6.811, 3.658, 6.03], [9.458, 7.94, 10.96], [2.709, 9.996, 11.213], [4.859, 0.7, 6.985], [10.444, 4.069, 8.908], [3.709, 7.615, 11.579], [5.868, 3.256, 12.8], [3.263, 0.778, 7.419], [5.788, 3.176, 8.843], [3.324, 5.014, 10.603], [3.914, 7.117, 8.465], [10.159, 9.804, 7.303], [5.64, 0.781, 10.588], [6.037, 6.415, 6.48], [4.265, 3.652, 8.446], [10.451, 3.864, 12.029], [5.861, 1.599, 9.215], [1.569, 3.877, 8.919], [4.378, 6.185, 11.033], [0.844, 1.93, 6.145], [7.196, 6.24, 7.638], [6.655, 10.052, 5.288], [10.175, 5.834, 5.159], [1.62, 1.922, 11.182], [9.876, 5.233, 9.9], [2.39, 1.992, 6.708], [0.508, 8.342, 10.925], [2.856, 1.06, 10.653], [7.415, 8.677, 5.682], [8.67, 9.244, 11.581], [9.985, 2.736, 9.732], [3.042, 0.951, 9.041], [9.21, 0.554, 7.814], [8.287, 7.394, 8.057], [0.064, 2.436, 11.226], [6.299, 2.237, 5.424], [8.869, 8.301, 5.037], [3.768, 8.923, 10.556], [10.222, 1.77, 7.345], [7.997, 4.521, 11.873], [5.179, 9.712, 10.42], [6.428, 4.34, 11.731], [7.6, 8.695, 7.324], [8.924, 0.286, 9.399], [2.43, 9.941, 6.949], [9.46, 5.066, 11.48], [6.347, 5.565, 21.28], [6.328, 8.004, 21.135], [4.576, 8.287, 19.35], [6.299, 9.013, 24.951], [4.643, 6.786, 20.833], [6.759, 4.91, 17.23], [2.801, 9.016, 24.953], [7.872, 0.206, 19.498], [2.931, 2.738, 20.838], [6.276, 9.409, 19.692], [4.373, 5.526, 19.24], [4.546, 6.61, 22.949], [0.992, 2.918, 19.254], [2.793, 0.235, 21.292], [4.544, 2.613, 24.525], [9.797, 6.574, 24.91], [1.047, 9.335, 23.14], [2.797, 3.761, 24.963], [8.487, 5.596, 19.055], [6.295, 1.32, 24.896], [1.92, 7.748, 18.872], [2.798, 10.45, 23.42], [1.04, 1.365, 22.94], [6.299, 10.451, 23.423], [4.543, 1.36, 22.939], [0.485, 1.76, 16.478], [9.799, 10.454, 23.426], [9.799, 9.018, 24.958], [9.77, 5.473, 21.321], [4.548, 9.333, 23.134], [8.048, 1.364, 22.944], [4.549, 7.867, 24.53], [1.014, 1.523, 20.798], [9.564, 9.545, 19.432], [1.045, 2.612, 24.53], [2.672, 4.209, 19.488], [6.292, 3.761, 24.953], [1.155, 6.854, 20.864], [8.009, 6.733, 20.735], [7.984, 1.672, 20.846], [8.05, 7.867, 24.53], [2.788, 8.055, 21.151], [6.296, 5.201, 23.429], [2.796, 5.202, 23.435], [4.716, 4.99, 17.322], [9.75, 2.762, 21.133], [1.048, 7.869, 24.535], [9.796, 1.322, 24.9], [10.266, 6.36, 16.84], [6.286, 2.7, 20.67], [8.582, 2.546, 18.921], [9.798, 5.204, 23.436], [8.051, 6.613, 22.948], [9.85, 4.195, 19.667], [9.781, 0.212, 21.223], [6.201, 0.198, 21.348], [8.048, 4.087, 23.143], [8.052, 9.336, 23.137], [2.788, 5.426, 21.258], [2.798, 6.574, 24.906], [7.929, 8.234, 19.248], [2.793, 1.319, 24.891], [1.047, 4.088, 23.148], [6.301, 6.571, 24.9], [2.916, 9.478, 19.655], [0.972, 5.463, 19.343], [4.543, 4.084, 23.138], [8.046, 2.615, 24.53], [9.795, 3.764, 24.962], [4.653, 1.659, 20.897], [9.668, 4.036, 17.346], [1.044, 6.615, 22.952], [4.523, 0.392, 19.295], [6.236, 8.2, 16.306], [9.271, 2.172, 17.216], [4.967, 6.965, 16.577], [4.671, 4.09, 15.452], [2.581, 5.438, 17.291], [4.326, 3.23, 13.909], [9.64, 1.222, 11.78], [6.087, 8.83, 14.723], [8.013, 2.111, 16.068], [7.84, 7.345, 16.538], [6.108, 9.577, 17.445], [0.164, 8.805, 17.549], [2.996, 4.028, 13.181], [0.726, 9.949, 15.056], [8.464, 5.045, 15.186], [0.807, 10.35, 16.741], [9.505, 0.326, 17.641], [3.963, 3.247, 18.127], [8.45, 5.513, 16.82], [2.557, 10.332, 17.272], [4.484, 1.231, 17.023], [10.01, 7.976, 20.656], [3.845, 1.624, 14.395], [1.44, 6.882, 17.294], [1.042, 10.495, 19.411], [2.079, 7.689, 15.924], [1.439, 8.53, 12.913]]}, "structure_after_r2SCAN": {"cell_angstrom": [10.5, 10.5, 30.0], "elements": "Si O O Si O O Si O O O O O O O O O O O Si Si O Si O O O O Si Si O O Si O O Si Si O Si O Si Si O O O O Si Si O O O O O O O Si Si O O O Si Si Si O O Si O O O Si O O O Si O O O O Hf O O O O Hf O O O O Hf O O O O O O Hf O Hf O O Hf O O O O Hf Hf Hf Hf Hf O Hf Hf Hf Hf O Hf Hf Hf O Hf O O O O Hf O Hf O O O O O O O O O O Hf O O Hf O Hf O O O W W O O O W O O O O O O O O O W O O W O Pb O O W O O Pb", "tags": "0010011010001101100100001001101110110010011110000110110111001001011101011112112111121122221212222122122211212111212211221112211122121222112221121111111111111111111111111111", "positions_angstrom": [[9.808, 4.388, 5.833], [6.827, 3.411, 7.627], [9.573, 6.67, 11.975], [0.954, 9.727, 6.281], [6.502, 7.398, 5.285], [5.021, 6.65, 9.588], [3.025, 4.544, 9.046], [2.878, 5.903, 8.189], [8.56, 7.591, 9.62], [0.759, 0.532, 5.295], [5.803, 4.938, 5.837], [9.678, 7.114, 7.288], [5.545, 5.644, 12.025], [4.306, 1.516, 11.26], [9.866, 4.404, 7.448], [3.272, 8.452, 9.082], [7.069, 0.755, 11.319], [4.779, 7.23, 7.122], [6.358, 0.833, 6.269], [8.593, 0.26, 10.996], [8.28, 4.0, 5.439], [10.03, 7.358, 5.725], [0.396, 3.266, 5.34], [7.738, 0.859, 7.167], [6.229, 4.038, 10.112], [0.888, 8.255, 5.599], [6.811, 3.658, 6.03], [9.518, 7.974, 10.901], [2.718, 9.982, 11.207], [4.859, 0.7, 6.985], [10.472, 4.09, 8.901], [3.764, 7.604, 11.557], [6.019, 3.138, 12.609], [3.263, 0.778, 7.419], [5.789, 3.189, 8.838], [3.334, 5.02, 10.598], [3.914, 7.117, 8.465], [10.159, 9.804, 7.303], [5.647, 0.769, 10.581], [6.037, 6.415, 6.48], [4.265, 3.652, 8.446], [10.49, 3.89, 12.015], [5.859, 1.619, 9.227], [1.588, 3.855, 8.892], [4.418, 6.174, 11.017], [0.844, 1.93, 6.145], [7.196, 6.24, 7.638], [6.655, 10.052, 5.288], [10.175, 5.834, 5.159], [1.588, 1.892, 11.11], [9.984, 5.288, 9.886], [2.39, 1.992, 6.708], [0.548, 8.366, 10.77], [2.839, 1.026, 10.644], [7.415, 8.677, 5.682], [8.725, 9.252, 11.563], [9.965, 2.783, 9.728], [3.066, 0.946, 9.035], [9.21, 0.554, 7.814], [8.287, 7.394, 8.057], [0.059, 2.457, 11.215], [6.299, 2.237, 5.424], [8.869, 8.301, 5.037], [3.769, 8.923, 10.556], [10.222, 1.77, 7.345], [8.046, 4.635, 11.775], [5.178, 9.715, 10.388], [6.495, 4.352, 11.664], [7.6, 8.695, 7.324], [8.93, 0.302, 9.395], [2.43, 9.941, 6.949], [9.54, 5.12, 11.459], [6.424, 5.24, 20.816], [6.413, 7.681, 20.693], [4.653, 7.966, 18.924], [6.377, 8.688, 24.506], [4.72, 6.467, 20.396], [6.832, 4.599, 16.773], [2.879, 8.691, 24.508], [7.952, -0.125, 19.045], [3.004, 2.408, 20.417], [6.362, 9.073, 19.249], [4.434, 5.226, 18.794], [4.623, 6.286, 22.503], [1.066, 2.599, 18.829], [2.863, -0.092, 20.838], [4.622, 2.288, 24.079], [9.875, 6.249, 24.464], [1.125, 9.01, 22.694], [2.875, 3.436, 24.517], [8.556, 5.255, 18.6], [6.373, 0.995, 24.45], [2.026, 7.422, 18.401], [2.876, 10.125, 22.974], [1.118, 1.04, 22.494], [6.377, 10.126, 22.977], [4.621, 1.035, 22.494], [0.605, 1.467, 16.117], [9.877, 10.13, 22.98], [9.877, 8.693, 24.512], [9.848, 5.153, 20.866], [4.626, 9.008, 22.688], [8.126, 1.039, 22.498], [4.627, 7.542, 24.084], [1.087, 1.198, 20.359], [9.641, 9.218, 18.977], [1.123, 2.288, 24.084], [2.748, 3.867, 19.075], [6.37, 3.436, 24.507], [1.239, 6.529, 20.428], [8.079, 6.396, 20.29], [8.052, 1.335, 20.408], [8.128, 7.542, 24.085], [2.852, 7.738, 20.705], [6.374, 4.876, 22.983], [2.874, 4.877, 22.99], [4.788, 4.669, 16.912], [9.816, 2.436, 20.685], [1.126, 7.544, 24.089], [9.873, 0.997, 24.455], [10.327, 6.061, 16.453], [6.365, 2.372, 20.225], [8.629, 2.216, 18.466], [9.875, 4.879, 22.991], [8.129, 6.288, 22.502], [9.933, 3.877, 19.229], [9.87, -0.117, 20.762], [6.281, -0.124, 20.898], [8.126, 3.762, 22.697], [8.13, 9.011, 22.692], [2.866, 5.103, 20.815], [2.876, 6.249, 24.46], [8.013, 7.896, 18.802], [2.871, 0.994, 24.445], [1.125, 3.763, 22.702], [6.379, 6.246, 24.455], [2.995, 9.158, 19.208], [1.054, 5.149, 18.888], [4.621, 3.759, 22.692], [8.124, 2.29, 24.084], [9.873, 3.439, 24.516], [4.735, 1.336, 20.462], [9.757, 3.712, 16.891], [1.121, 6.29, 22.506], [4.608, 0.062, 18.86], [6.295, 7.855, 15.834], [9.33, 1.855, 16.788], [5.028, 6.614, 16.106], [4.719, 3.581, 15.142], [2.646, 5.099, 16.818], [4.418, 2.766, 13.576], [9.612, 1.27, 11.774], [6.114, 8.496, 14.26], [8.073, 1.79, 15.638], [7.904, 7.009, 16.037], [6.175, 9.21, 17.001], [0.264, 8.514, 17.093], [3.004, 3.504, 12.958], [0.818, 9.708, 14.637], [8.58, 4.708, 14.759], [0.915, 10.079, 16.348], [9.572, 0.008, 17.179], [4.055, 2.92, 17.757], [8.529, 5.189, 16.39], [2.67, 10.001, 16.832], [4.641, 0.918, 16.64], [10.115, 7.656, 20.183], [4.082, 1.11, 14.038], [1.522, 6.547, 16.854], [1.129, 10.205, 18.923], [2.124, 7.338, 15.444], [1.427, 8.179, 12.888]]}, "run_times": ["melt and quench of 2 cells with the learned potential PET-MAD, 64 runs (172 atoms): 2,232 to 5,396 s each on 4 vCPUs (AMD EPYC, Intel Xeon).", "r²SCAN relaxation, 128 runs (172 atoms): 120 to 1,000 s each on 16 vCPUs (AMD EPYC, Intel Xeon).", "HSE06 single point, 4 runs (172 atoms): 479 to 562 s each on 16 vCPUs (AMD EPYC)."]}